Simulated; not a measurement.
{"step": "HCOO* → CO2* + H*", "face": "Pt(111)", "about": "Part of a network of reactions for the thermal atomic layer deposition of Pt on itself. The slab was cut from the crystal at rev-vdW-DF2's lattice (a = 3.954 Å), and is 6.8 Å thick, with its lowest 50% of atoms held. In rev-vdW-DF2's tests of this slab with Cl, CO and an adatom, a finer k-mesh than the energies' moved an energy of adsorption by up to 0.02 eV (1.5%), a wider cell (where the site was the same) by 0.03 eV (1.7%), and more held layers by 0.04 eV (2.7%), where the percentages are of those energies' mean size.", "method": "Plane-wave PAW DFT in our DFT code. rev-vdW-DF2 made the structures and vibrations, from starts that learned potentials proposed, and r²SCAN+rVV10, optB88-vdW and RPBE are single points on those structures. optB88-vdW is close kin to rev-vdW-DF2, so their agreement shows little, and RPBE has no dispersion, so it binds large fragments too weakly. A star marks what is adsorbed. Each fragment is alone in its cell on a clean face, where a film that grows is crowded and rough. Energies are electronic, with no zero-point energy unless they say so. The slab is Pt76, with its lowest 38 atoms held, in a cell of 1.29 nm² by 22.5 Å, with a dipole correction. Its k-mesh is 2×2 shifted for structures and 3×3 shifted for energies, which are extrapolated from a Gaussian smearing of 0.2 eV. Each energy had a search for lower electronic states. rev-vdW-DF2's also tested for a magnet, and the other methods have spin only where it found one. Wavenumbers are with the slab held still, so by the reduced mass the stretch of a bond to one of its atoms is too low, by up to about half where that atom is much the lighter. Reactants and products are each at their lowest found, and apart, from runs that aren't among those timed here. Atoms count as bonded within 1.22 times the sum of their covalent radii plus 0.1 Å, and hollows of different stacking aren't told apart.", "search": "The learned potential PET-MAD began 18 scans and 40 guesses with the bonds half made, and refined the lowest, which it also tried at 24 other places. Another learned potential climbed from 32 copies of the lowest tops. DFT tried 2 of the lowest paths, and a lower one may exist. Moves between sites and conformers are taken to be faster than the step. One calculator jumped between all these structures, which is the likely cause of any warning on its trajectory's energy.", "known_errors": ["Against 15 barriers of small molecules on Ru, Rh, Ir and NiAl, derived from measurements (three are those of functionals that match molecular beams, one of them RPBE), the mean absolute error was 0.41 eV (46% of the mean size) in rev-vdW-DF2, 0.50 (55%) in r²SCAN+rVV10, 0.35 (39%) in optB88-vdW and 0.16 (18%) in RPBE. On average rev-vdW-DF2 put the 7 from the gas 0.56 eV (77%) too low, the 5 splittings on the surface 0.29 eV (31%) too low and the 3 recombinations 0.28 eV (22%) too high. In rev-vdW-DF2, 29 differences between them of over 0.2 eV (0.87 on average) were 58% off, and 86% had the right sign. So rev-vdW-DF2 missed our pass mark (0.2 eV and 25%, with differences under 50% off and 85% right in sign). RPBE met it. Trends between faces are barely tested. No measured case had a halogen, a precursor or a large ligand, or was on Mo or a silicide.", "A random 162 steps were searched again on PET-MAD alone, about three times as hard and from another seed. In rev-vdW-DF2 its top was over 0.1 eV lower (about 14% of a typical barrier) in 24, and that much higher in 11. Only 10 of the lower ones were converged saddles that lead to the products, and those were at most 0.5 eV lower.", "As a test of the program alone, VASP made r²SCAN+rVV10 single points on the same structures for 1099 steps of smaller fragments without spin. Its barriers differed from our DFT code's by a mean 0.004 eV (0.6% of their mean size), and by at most 0.03."], "outcome": "The top is a saddle that was converged on DFT's forces, with a negative curvature along its mode. DFT relaxations from its two sides gave the structures before and after it. Those could stop at 0.05 eV/Å, so either may be a shelf and no true minimum.", "top_above_the_reactants_eV": {"rev-vdW-DF2": 1.06, "r²SCAN+rVV10": 1.06, "optB88-vdW": 1.09, "RPBE": 1.09, "range": "0.03 eV, 3% of their mean size (0.03 eV without RPBE)"}, "reaction_energy_eV": {"rev-vdW-DF2": -0.35, "r²SCAN+rVV10": -0.29, "optB88-vdW": -0.33, "RPBE": -0.78, "range": "0.49 eV, 112% of their mean size (0.06 eV without RPBE)", "signs": "agree"}, "rates": {"about": "By transition-state theory, at kT/h over the highest in free energy of the top and the two sides, with no tunnelling, diffusion or count of equivalent paths. Where two fragments meet, a constant is per site, and is to be multiplied by both coverages. The adsorbate's atoms vibrate harmonically on a rigid slab, with imaginary modes and those under 50 cm⁻¹ raised to that, which understates the entropy of what is loosely bound.", "°C": [200, 300, 400], "forward": {"rev-vdW-DF2_zero_point_change_to_the_top_eV": -0.13, "rev-vdW-DF2_prefactor_over_the_top_at_300_°C_per_s": "1.1e+13", "log10_rate_constant_per_s": {"rev-vdW-DF2": [3.1, 4.9, 6.1], "r²SCAN+rVV10": [3.1, 4.9, 6.2], "optB88-vdW": [2.8, 4.6, 5.9], "RPBE": [2.8, 4.6, 5.9], "range": [0.3, 0.3, 0.3], "range_without_RPBE": [0.3, 0.3, 0.3]}}, "backward": {"rev-vdW-DF2_zero_point_change_to_the_top_eV": 0.04, "rev-vdW-DF2_prefactor_over_the_top_at_300_°C_per_s": "4.9e+10", "log10_rate_constant_per_s": {"rev-vdW-DF2": [-4.6, -2.0, -0.1], "r²SCAN+rVV10": [-4.0, -1.5, 0.3], "optB88-vdW": [-4.7, -2.1, -0.2], "RPBE": [-9.6, -6.1, -3.6], "range": [5.6, 4.6, 3.9], "range_without_RPBE": [0.7, 0.6, 0.5]}}}, "in_rev-vdW-DF2": {"apart": {"HCOO*": "O to 1 Pt (×2)", "H*": "H to 3 Pt", "CO2*": "no bond to the slab"}, "along_the_path": {"before": {"eV_against_the_top_on_the_structures_mesh": -1.04, "parting_C2–H3_Å": 1.11, "bonded": "O to 1 Pt (×2)"}, "top": {"eV_against_the_top_on_the_structures_mesh": 0.0, "parting_C2–H3_Å": 1.23, "bonded": "O to 1 Pt; H to 1 Pt"}, "after": {"eV_against_the_top_on_the_structures_mesh": -1.37, "parting_C2–H3_Å": 3.98, "bonded": "H to 1 Pt"}}, "at_the_top": {"bonds_to_the_slab_Å": {"O1–Pt(s)": [2.13], "H3–Pt(s)": [1.91]}, "own_bonds_Å": {"O1–C2": 1.28, "C2–H3": 1.23, "C2–O4": 1.23}, "bader_charge_e": -0.43, "bader_charges_e": {"O1": -1.02, "C2": 1.63, "H3": 0.02, "O4": -1.06}, "work_function_eV": {"clean": 5.95, "with_it": 6.12}, "d_band_centre_of_the_bonded_atoms_when_clean_eV": -2.18, "largest_move_of_a_slab_atom_Å": 0.09, "wavenumbers_cm-1": "167i 80 95 160 242 312 649 865 1110 1204 1588 1685", "structure_Å": "O1 0.00 0.00 2.10; C2 0.76 -1.03 2.17; H3 1.93 -0.78 1.88; O4 0.52 -2.19 2.49; Pt(s) -0.28 0.38 0.03; Pt(s) 2.40 -0.81 0.03"}}, "run_times": ["a search for a fragment's poses with the learned potential PET-MAD (80 atoms): 753 s on 16 vCPUs (Intel Xeon).", "a search for a step's saddles with the learned potential PET-MAD (80 atoms): 2,451 s on 16 vCPUs (Intel Xeon).", "rev-vdW-DF2 search for a saddle and its ends in our DFT code, with the learned potential PET-MAD choosing the steps, 2 runs (80 atoms): 161 to 2,465 s each on 16 vCPUs (AMD EPYC, Intel Xeon).", "rev-vdW-DF2 relaxation of a slab in our DFT code (76 atoms): 85 s on 16 vCPUs (Intel Xeon).", "rev-vdW-DF2 single point on a slab in our DFT code, with a search for lower electronic states, 3 runs (76 to 80 atoms): 46 to 850 s each on 16 vCPUs (AMD EPYC, Intel Xeon).", "r²SCAN+rVV10 single point on a slab in our DFT code, with a search for lower electronic states, 2 runs (76 to 80 atoms): 208 to 241 s each on 16 vCPUs (AMD EPYC).", "optB88-vdW single point on a slab in our DFT code, with a search for lower electronic states, 2 runs (76 to 80 atoms): 63 to 71 s each on 16 vCPUs (AMD EPYC).", "RPBE single point on a slab in our DFT code, with a search for lower electronic states, 2 runs (76 to 80 atoms): 78 to 123 s each on 16 vCPUs (AMD EPYC, Intel Xeon).", "searches for saddles and their ends with a learned potential, and not DFT (80 atoms): 34 s on one shared H100.", "rev-vdW-DF2 force constants of an adsorbate by finite differences in our DFT code (80 atoms): 839 s on 16 vCPUs (Intel Xeon)."]}